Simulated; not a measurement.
{"formula": "FePO4", "space_group": "P6_422", "property": "magnetic ordering temperature, exchange couplings and magnons", "method": {"name": "r²SCAN+U (U = 2.5 eV on Fe) fit to collinear orders' energies, with a classical Monte Carlo", "program": "The DFT code and UppASD 6.0.2", "known_error": "On oxides and fluorides with a U it was mostly too low, and came within a quarter of the measured ordering temperature for 7 of 9 in our first test but only 1 of 11 in a second, where it gave 0.1 to 2 times the measured one, and it was far too high for a ferromagnetic iodide."}, "notes": ["These values belong to the calculated collinear order, which may well not be the real one, and another order would have others.", "The couplings are from the energies of collinear orders, with the relaxed crystal held. 13 runs were made, in cells of up to 36 atoms. The k-meshes have 15 to 50 points.", "The model leaves out anisotropy, which can hold a collinear order against a small gain.", "The Curie–Weiss temperature is much rougher than an ordering temperature, and can have the wrong sign where couplings compete.", "A coupling's neighbours are the number of such pairs that an atom of its first site has, on average.", "With the same couplings, quantum spins S would have mean-field and Curie–Weiss temperatures (S + 1)/S times as large as these classical ones.", "With a U the couplings and magnons may still be too strong. Classical spins order too low, which can hide that in the temperature.", "The remaining notes are on the crystal's structure and ground state.", "A real form can lie above another if it is made at high pressure or temperature. DFT can also misrank two forms, as r²SCAN puts rutile above anatase, and hcp Co above bcc.", "In our tests on oxides, the gap in r²SCAN with a U missed measured ones by 0.5 eV on average, and was about as often too wide as too narrow.", "r²SCAN+U can choose the wrong magnetic order, or give one to a crystal that really has none."], "caution": "Some of these results are doubtful; see the notes after them.", "structure": {"cell": {"a": 5.327, "c": 11.759}, "sites": [["Fe", "3c", 0.5, 0, 0], ["P", "3d", 0.5, 0, 0.5], ["O", "12k", 0.1867, 0.4225, 0.7589]], "relaxed_in": "r²SCAN+U (U = 2.5 eV on Fe)", "starting_structure": "a calculated one from the Materials Project"}, "values": {"neel_temperature_K": null, "mean_field_temperature_K": null, "curie_weiss_temperature_K": -131, "model_keeps_the_order": false, "magnon_bandwidth_meV": null, "mean_spins_with_what_they_induce_μB": {"Fe": 5.0}, "chief_couplings": [{"pair": "Fe–Fe", "distance_Å": 4.74, "neighbours": 4, "spins": "opposed", "J_meV": -1.36}, {"pair": "Fe–Fe", "distance_Å": 5.33, "neighbours": 4, "spins": "parallel", "J_meV": -2.18}, {"pair": "Fe–Fe", "distance_Å": 6.05, "neighbours": 4, "spins": "opposed", "J_meV": -4.93}, {"pair": "Fe–Fe", "distance_Å": 8.28, "neighbours": 4, "spins": "parallel", "J_meV": -0.01}, {"pair": "Fe–Fe", "distance_Å": 9.1, "neighbours": 4, "spins": "parallel", "J_meV": -0.01}]}, "measured": ["Measured on FePO4 (trigonal, P3121): Curie-Weiss temperature -60 K."], "ground_state": {"method": "r²SCAN+U", "program": "dft", "energy_above_hull_meV_per_atom": 39, "magnetic_order": "antiferromagnetic"}, "notes_on_the_results": {"notes": ["They are fitted to E = −Σ J e·e over pairs of unit vectors, so a positive J favours parallel spins. There are 6 couplings, out to 9.1 Å, which take in those of longer bonds. Of the couplings, 1 is too small to tell from none, and taken as none. The fit has no separate term for 2 bonds within that reach, the shortest at 8.06 Å, so their couplings are either missing or taken in by others. The fit misses the energies by 0.00 meV per spin, where those energies span 25 meV per spin.", "All of one atom's couplings add up to: Fe +16.3 meV. In such a sum each counts as positive where it favours this order. In the model, parallel spins lie 25 meV per spin above this order, with the structure held.", "Cooled in UppASD, the model ends in a spiral or canted state, 2.5 meV per spin below this order. That gain is 23.5% of the cooled state's energy. In that state the Fe–Fe pairs at 4.74 Å that are opposed in this order have a mean cosine of +0.50, and the Fe–Fe pairs at 5.33 Å that are parallel in this order have a mean cosine of −0.50.", "In a classical Monte Carlo (UppASD) the cooled state orders at 54 K, against 83 K in mean field. Since that state isn't the collinear order that was calculated, neither of its temperatures is given as a value.", "The remaining notes are on the crystal's structure and ground state.", "The crystal lies 39 meV per atom above another structure of this formula, one from the Materials Project in space group P-1.", "Another structure of this formula, a measured one (COD 1518115) in space group P3_121, lies 23 meV per atom below the crystal."]}, "run_times": {"this_property": ["r²SCAN+U single point, 7 runs (spin-polarised): from 31 s (18 atoms, 50 k-points) to 63 s (36 atoms, 15 k-points) on 4 vCPUs (AMD EPYC), summing to 5.5 min.", "r²SCAN+U single point, 6 runs (36 atoms, spin-polarised): from 14 s (15 k-points) to 32 s (24 k-points) on 16 vCPUs (AMD EPYC), summing to 2.0 min.", "UppASD, classical Heisenberg Monte Carlo temperature scan with the model's ground state (6 spins and 60 couplings per cell, supercells of some thousands of spins): 33 s on 16 vCPUs (AMD EPYC).", "Together these used 63 vCPU-minutes."]}}